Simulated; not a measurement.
{"formula": "YTaO4", "space_group": "P2/c", "property": "relaxed structure and ground state", "method": {"name": "HSEsol", "program": "dft", "in_general": "The crystal is relaxed with density functional theory in a plane-wave PAW code, using HSEsol, a hybrid of PBEsol with a quarter of exact exchange at short range, with spin. DFT starts from a learned potential's guess (PET-MAD or PET-OMat) where that lies near the starting structure, and from the starting structure too where the guess goes far. A few collinear magnetic orders are tried wherever a moment survives, and the relaxation keeps the starting symmetry unless such an order lowers it. All this is at 0 K, for perfectly ordered crystals, without zero-point energy, spin–orbit coupling, a Hubbard U or long-range dispersion forces. Here r²SCAN relaxes each crystal first and searches its magnetic orders. HSEsol then relaxes it again on a coarser k-mesh, and its energy is corrected to the usual mesh by the change that r²SCAN shows between the two. In HSE06, where we tested it, that leaves an error of about 2 meV per atom in an insulator, and up to 20 in a metal. Where both functionals give a crystal no moments and a gap of over 0.15 eV, and r²SCAN shows that the coarser mesh displaces its structure, that is corrected in the same way.", "caveats": ["HSEsol keeps HSE06's screening length, which HSE06's authors chose partly by its agreement with 13 solids' measured band gaps, and this crystal may have been among them."]}, "values": {"volume_Å3_per_atom": 11.93, "density_g_per_cm3": 7.74, "formation_energy_eV_per_atom": -3.484, "band_gap_eV": 5.69, "least_direct_gap_eV": 6.14, "magnetic_order": "none"}, "structure": {"cell": {"a": 5.081, "b": 5.397, "c": 5.258, "beta": 96.59}, "sites": [["Y", "2e", 0, 0.2338, 0.25], ["Ta", "2f", 0.5, 0.6946, 0.25], ["O", "4g", 0.2507, 0.0823, 0.5993], ["O", "4g", 0.2684, 0.4386, 0.9926]], "relaxed_in": "HSEsol", "starting_structure": "a measured one from the Crystallography Open Database", "before_relaxation": {"space_group": "P2/c", "cell": {"a": 5.111, "b": 5.451, "c": 5.298, "beta": 96.45}, "sites": [["Y", "2e", 0, 0.2342, 0.25], ["Ta", "2f", 0.5, 0.6944, 0.25], ["O", "4g", 0.252, 0.084, 0.602], ["O", "4g", 0.268, 0.434, 0.989]]}}, "measured": ["Measured at an unlisted temperature: a = 5.111 Å, b = 5.451 Å, c = 5.298 Å and β = 96.45° (Brixner and Chen, Journal of the Electrochemical Society 130, 2435, 1983; COD 1535553). The relaxed volume is 2.3% smaller. In the measured cell, the relaxed fractional coordinates put every atom within 0.04 Å of its measured place."], "notes_on_the_results": {"notes": ["Relaxed YTaO₄: space group P2/c, 12 atoms in the primitive cell, 11.93 Å³ per atom, 7.74 g/cm³", "Neighbours: Y has 8 O at 2.26 to 2.49 Å. Ta has 6 O (2 at 1.86, 2 at 1.97 and 2 at 2.18 Å). O1 has 1 Ta at 1.86 Å and 2 Y at 2.26 and 2.32 Å. O2 has 2 Ta at 1.97 and 2.18 Å and 2 Y at 2.31 and 2.49 Å. The shortest Ta–Ta distance is 3.37 Å, Y–Ta 3.46 Å and Y–Y 3.64 Å.", "Formation energy: −3.484 eV per atom, from hcp Y (space group P6_3/mmc, ferromagnetic in the lowest state that our search found in HSEsol, unlike the real metal), bcc Ta (space group Im-3m) and O₂ molecules.", "Magnetism: no moments.", "r²SCAN had relaxed the crystal to 12.27 Å³ per atom.", "Band gap (HSEsol): 5.69 eV, indirect, from Γ to a point near k = (0.34, 0.5, 0.36). The least direct gap is 6.14 eV, at a point near k = (0.27, 0.31, 0.3). On this structure r²SCAN's gap is 4.64 eV, and its least direct gap is 5.06 eV. Here k is in the reciprocal axes of the conventional cell."]}, "run_times": {"this_calculation": ["r²SCAN single point, 4 runs (12 atoms): from 6 s (3×3×3 k-mesh) to 25 s (280 k-points) on 4 vCPUs, summing to 55 s.", "r²SCAN relaxation (12 atoms, 72 k-points, 6 steps): 18 s on 4 vCPUs (Intel Xeon).", "HSEsol relaxation (12 atoms, 3×3×3 k-mesh, 7 steps): 1.9 min on 16 vCPUs (AMD EPYC).", "r²SCAN single point with band energies (12 atoms, 72 k-points, bands at 148 k-points): 6 s on 16 vCPUs (AMD EPYC).", "r²SCAN single point with band energies, 2 runs (12 atoms, 72 k-points): 8 s (bands at 39 k-points) and 12 s (bands at 44 k-points) on 4 vCPUs (AMD EPYC).", "HSEsol single point with band energies (12 atoms, 40 k-points, bands at 5 k-points): 44 s on 16 vCPUs (AMD EPYC).", "Together these used 51 vCPU-minutes."]}}